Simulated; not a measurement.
{"formula": "AlN", "space_group": "P4_2/mnm", "property": "point defect", "of": {"defect": "O on N's site"}, "method": {"name": "r²SCAN supercell at one k-point, searched from several starting structures in PBEsol, corrected for its size, and set against HSE06's band edges", "program": "VASP 6.6.1, with our DFT code for the band edges and the permittivity, and pydefect 0.10.1 for the correction"}, "notes": ["Charges from +1 to −1 were calculated, in a supercell of 64 atoms whose images lie 9.7 Å apart. There, at one mean-value k-point, away from Γ, VASP relaxed twelve defect structures with PBEsol, and then, with r²SCAN, the best at each charge that the defect held. A relaxation stops, often at its first step in the second functional, once it is predicted to gain under 4 meV more in the first or 8 meV in the second, and that gain is counted. One that runs out of steps may have up to 50 meV left. The size correction (after Kumagai and Oba) uses a static permittivity of 6.9 to 8.3 by axis.", "The remaining notes are on the crystal's structure and ground state.", "The gap in r²SCAN is typically 20 to 30% too narrow, by our tests."], "caution": "Some of these results are doubtful; see the notes after them.", "values": {"host_band_gap_eV": 5.2, "stable_charges": [1, -1], "further_charges_may_be_stable": true, "transition_levels": [{"charges": "+1/-1", "above_valence_band_eV": 4.81, "below_conduction_band_eV": 0.39}], "formation_energy_with_fermi_level_at_valence_band_top_eV": {"+1": -2.77, "-1": 6.85}, "formation_energy_with_fermi_level_in_mid_gap_eV": -0.17, "growth_for_these_energies": {"favours_the_defect": "most", "chemical_potentials_from_elements_at_0_K_eV": {"O": -5.51, "N": -3.2}, "in_equilibrium_with": ["elemental Al", "solid Al₂O₃ from the Materials Project"]}}, "structure": {"cell": {"a": 5.286, "c": 3.1}, "sites": [["Al", "4f", 0.1768, 0.1768, 0], ["N", "4g", 0.1848, 0.8152, 0]], "relaxed_in": "r²SCAN", "starting_structure": "a calculated one from the Open Quantum Materials Database"}, "ground_state": {"method": "r²SCAN", "program": "our DFT code", "energy_above_hull_meV_per_atom": 33, "magnetic_order": "none"}, "notes_on_the_results": {"notes": ["Aligned by the mean electrostatic potential, HSE06's valence-band top lies 0.66 eV below r²SCAN's, and its conduction-band bottom 0.04 eV above r²SCAN's, whose gap is 4.51 eV with the supercell's settings. Unless it is said below, a deep level stays put while those edges move, so its depth changes by that edge's shift.", "The level (+1/−1) is where those two charges cross, but the charge 0 may be stable between them, since the search for a trapped electron found only one that has at most a quarter of its orbital on any one atom, and whose depth this method can't give. Such a carrier can still be a small polaron that one atom shares with its neighbours. By r²SCAN or r²SCAN+rVV10, with the self-interaction taken out, most that we examined had over two thirds of their orbital on seven atoms. The charge of −1 may not be stable at all, since the state at a charge of 0 may lie lower.", "At a charge of +1, it has 4 Al at 1.91 to 2.00 Å, where N had 4 Al at 1.86 to 1.91 Å. At a charge of −1, it has 4 Al at 1.83 to 2.17 Å, where N had 4 Al at 1.86 to 1.91 Å (of which 1 Al is now 2.96 Å away), and lies 1.1 Å off the site.", "These further numbers aren't settled. A state at a charge of 0 isn't counted, since a carrier might trap itself more deeply. If it is counted, then by r²SCAN's own states, at +1, 0 and −1, (+1/0) lies 0.14 eV inside the conduction band. A carrier in a wide orbital is counted from its band edge there, and moves with it from r²SCAN to HSE06. The energy of an electron in a wide orbital depends on the cell. At its one k-point, the perfect crystal's lowest empty level lies 0.67 eV above the conduction-band bottom. At a charge of 0 the search for a trapped electron found one that is bound by 0.50 eV, but only 22% of it lies on its leading atom. The distortion that traps the electron costs 1.78 eV, so that its light would peak at 2.92 eV.", "N₂ and O₂ are taken as no richer than at 1000 K and 1 bar, and all else is at 0 K. With the Fermi level less than 2.77 eV above the valence-band top its energy is below zero, so it would form until it had pushed the Fermi level back.", "Only the nearest neighbours are listed, so longer bonds may be left out. HSE06 often makes so wide a gap too narrow, by a few tenths of an eV or, in the widest, by over 2 eV, so levels may lie further from one edge or both than is given, and one just inside the true gap may be missed. The edges' error also passes into the formation energies of charged states, and of those with a shallow or localised carrier.", "The remaining notes are on the crystal's structure and ground state.", "The crystal lies 33 meV per atom above another structure of this formula, a measured one (COD 9008860) in space group P6_3mc."], "on_the_method": {"known_error": "Twenty donors' levels were 0.15 eV from measured ones on average, but the seven deeper than 0.1 eV were 0.4 off and the worst 1.4; formation energies were 0.5 eV off for Schottky and Frenkel pairs, nearly all in halides, and a like calculation of neutral oxygen vacancies was 0.8 eV off."}}, "run_times": {"this_property": ["Our DFT code, r²SCAN single point (8 atoms, 90 k-points): 4 s on 4 vCPUs (AMD EPYC).", "Our DFT code, HSE06 single point with band energies (8 atoms, 54 k-points, bands at 1 k-point): 7 s on 16 vCPUs (AMD EPYC).", "Our DFT code, r²SCAN single point with band energies (8 atoms, 250 k-points, bands at 4 k-points): 5 s on 4 vCPUs (AMD EPYC).", "Our DFT code, r²SCAN DFPT Γ-point phonons, permittivity and Born charges with their ground state (8 atoms, 90 k-points, further k-points of its own for the field's response): 16 s on 4 vCPUs (AMD EPYC).", "pydefect, finite-size charge corrections, 15 runs: 1 to 3 s each on 4 vCPUs (AMD EPYC), summing to 33 s.", "Its runs, timed or not, include those on the perfect crystal, and any on an element, but not those behind its hull of competing phases."]}}